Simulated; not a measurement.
{"formula": "Ti5CrRu6", "space_group": "Immm", "property": "plasma frequency and Fermi velocity", "method": {"name": "r²SCAN", "program": "The DFT code and BoltzTraP2 26.3.1", "known_error": "In our tests on 28 metals, its plasma frequencies missed the measured ones by 13% in the median and were mostly too high, most of all in the magnets Fe and FeSn, at 1.7 and 2.6 times the measured."}, "notes": ["BoltzTraP2 interpolated the bands from 10774 irreducible k-points. The sums over the Fermi surface are at 300 K, without spin–orbit coupling. The plasma frequency is Drude's, unscreened. All electrons are taken to have one mean free path λ, which isn't calculated. Correlations that make electrons heavier are left out.", "These are the figures of the magnetic order that is given, and can change much with that order.", "The remaining notes are on the crystal's structure and ground state.", "r²SCAN puts the magnetic metals Cr, Fe and Co too low in energy beside many of their compounds, so one that has been made can seem unstable, most of all where that element is among its competing phases.", "r²SCAN can give a metal moments that are too large, or that the real one lacks, and can choose the wrong order."], "values": {"plasma_frequency_eV": 3.29, "rms_fermi_velocity_1e5_m_per_s": 3.92, "resistivity_times_mean_free_path_1e-16_ohm_m2": 22.8, "lowest_plasma_frequency_eV": 3.02, "highest_plasma_frequency_eV": 3.44, "resistivity_times_mean_free_path_along_best_axis_1e-16_ohm_m2": 20.3, "resistivity_times_mean_free_path_along_worst_axis_1e-16_ohm_m2": 28.9, "spin_polarisation_of_current_percent": -36}, "structure": {"cell": {"a": 4.316, "b": 6.122, "c": 12.947}, "sites": [["Ti", "2a", 0, 0, 0], ["Ti", "4i", 0, 0, 0.3391], ["Ti", "4j", 0.5, 0, 0.1686], ["Cr", "2d", 0.5, 0, 0.5], ["Ru", "4h", 0, 0.2545, 0.5], ["Ru", "8l", 0, 0.2486, 0.1669]], "relaxed_in": "r²SCAN", "starting_structure": "a calculated one from the Alexandria database"}, "ground_state": {"method": "r²SCAN", "program": "dft", "energy_above_hull_meV_per_atom": 26, "magnetic_order": "ferromagnetic"}, "notes_on_the_results": {"notes": ["The plasma frequency is 3.44 eV along b, 3.39 along a and 3.02 along c, with a root mean square of 3.29.", "The resistivity times λ is 20.3 × 10⁻¹⁶ Ω m² along a, 20.9 along b and 28.9 along c, with a harmonic mean of 22.8.", "The mean plasma frequency is 1.86 eV for the majority spin and 2.71 eV for the minority spin, which add in squares. In these sums the two spins have 0.28 and 0.11 states per eV and atom, with root-mean-square velocities of 2.60 and 6.17 × 10⁵ m/s. With one relaxation time, the current's spin polarisation is 36%, in favour of the minority spin."]}, "run_times": {"this_property": ["r²SCAN single point with band energies, 42 runs (12 atoms, 576 k-points, spin-polarised): from 26 s (bands at 93 k-points) to 58 s (bands at 489 k-points) on 16 vCPUs, summing to 31 min.", "BoltzTraP2, band interpolation and Boltzmann transport, 4 runs (12 atoms): from 7 s (14 bands, 192 irreducible k-points) to 21 s (15 bands, 1,331 irreducible k-points) on 4 vCPUs (AMD EPYC), summing to 49 s.", "BoltzTraP2, band interpolation and Boltzmann transport, 2 runs (12 atoms): 68 s (14 bands, 4,063 irreducible k-points) and 9.2 min (15 bands, 10,774 irreducible k-points) on 32 vCPUs (AMD EPYC).", "Together these used 14 vCPU-hours."]}}